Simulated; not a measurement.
{"formula": "La2Zn2Ge", "space_group": "C2/m", "property": "electric field gradients and quadrupole couplings", "method": {"name": "r²SCAN", "program": "dft", "known_error": "In our tests on 74 crystals, 83 quadrupole couplings of various elements lay typically 10% from the measured ones, and within 25% four times in five, though small ones can be far off."}, "notes": ["The gradients are for atoms at rest. Vzz is the tensor's principal value of largest size. A coupling is the size of eQVzz/h, for the isotope's tabulated quadrupole moment Q (Stone, IAEA, INDC(NDS)-0833, 2021). A site's number counts its element's sites in the structure's order."], "caution": "Some of these results are doubtful; see the notes after them.", "structure": {"cell": {"a": 11.277, "b": 4.542, "c": 10.187, "beta": 114.27}, "sites": [["La", "4i", 0.0894, 0, 0.3699], ["La", "4i", 0.1728, 0, 0.0447], ["Zn", "4i", 0.398, 0, 0.3685], ["Zn", "4i", 0.4809, 0, 0.8654], ["Ge", "4i", 0.235, 0, 0.707]], "relaxed_in": "r²SCAN", "starting_structure": "a calculated one from the Alexandria database"}, "values": {"sites": {"La1": {"Vzz_1e21_V_per_m2": 4.62, "asymmetry": 0.57, "Vzz_axis": "along its bonds to Ge and Zn", "isotope": "139La", "quadrupole_coupling_size_MHz": 23.0, "highest_NQR_line_MHz": 4.76}, "La2": {"Vzz_1e21_V_per_m2": -13.7, "asymmetry": 0.78, "Vzz_axis": "towards a neighbouring Zn", "isotope": "139La", "quadrupole_coupling_size_MHz": 68.1, "highest_NQR_line_MHz": 13.6}, "Zn1": {"Vzz_1e21_V_per_m2": 2.74, "asymmetry": 0.74, "isotope": "67Zn", "quadrupole_coupling_size_MHz": 8.07, "highest_NQR_line_MHz": 2.23}, "Zn2": {"Vzz_1e21_V_per_m2": -2.38, "asymmetry": 0.53, "isotope": "67Zn", "quadrupole_coupling_size_MHz": 7.02, "highest_NQR_line_MHz": 2.01}, "Ge": {"Vzz_1e21_V_per_m2": -4.81, "asymmetry": 0.13, "isotope": "73Ge", "quadrupole_coupling_size_MHz": 22.8, "highest_NQR_line_MHz": 3.8}}}, "ground_state": {"method": "r²SCAN", "program": "dft", "energy_above_hull_meV_per_atom": 115, "magnetic_order": "none"}, "notes_on_the_results": {"notes": ["At Zn1, Zn2 and Ge, a coarser mesh of k-points may change the gradient by up to a quarter, or by 0.04 × 10²¹ V/m² where it is small.", "The remaining notes are on the crystal's structure and ground state.", "Started from a learned potential's guess instead, DFT relaxes the crystal into another form, with space group C2/m and 25.27 Å³ per atom, which is 41 meV per atom lower, and which the energy above the hull doesn't count."]}, "run_times": {"this_property": ["r²SCAN single point with electric field gradients, 2 runs (10 atoms): 36 s (864 k-points) and 68 s (1,680 k-points) on 16 vCPUs (Intel Xeon)."]}}